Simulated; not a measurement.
{"formula": "BaSrPuO6", "space_group": "P312", "property": "electric field gradients and quadrupole couplings", "method": {"name": "r²SCAN", "program": "dft", "known_error": "In our tests on 74 crystals, 83 quadrupole couplings of various elements lay typically 10% from the measured ones, and within 25% four times in five, though small ones can be far off."}, "notes": ["The gradients are for atoms at rest. Vzz is the tensor's principal value of largest size. A coupling is the size of eQVzz/h, for the isotope's tabulated quadrupole moment Q (Stone, IAEA, INDC(NDS)-0833, 2021).", "Spin–orbit coupling is left out, which can move the gradients at and beside Pu. In our tests it moved some heavy elements' by next to nothing, and Bi's in Bi₂Se₃ by over half.", "The remaining notes are on the crystal's structure and ground state.", "The ground state's two gaps alone don't show whether spin–orbit coupling has inverted the bands.", "Where empty 5f levels set the gap, that in r²SCAN can be far narrower than a hybrid functional's, and we haven't tested it against measurement.", "With spin–orbit coupling a gap in r²SCAN is usually too narrow, unless the bands are inverted, so it needn't be nearer the real one than the gap without."], "structure": {"cell": {"a": 6.075, "c": 5.177}, "sites": [["Ba", "1a", 0, 0, 0], ["Sr", "1d", "1/3", "2/3", 0.5], ["Pu", "1f", "2/3", "1/3", 0.5], ["O", "6l", 0.3999, 0.0594, 0.7074]], "relaxed_in": "r²SCAN", "starting_structure": "a calculated one from the Alexandria database"}, "values": {"sites": {"Ba": {"Vzz_1e21_V_per_m2": 2.15, "asymmetry": 0.0, "isotope": "137Ba", "quadrupole_coupling_size_MHz": 12.3, "highest_NQR_line_MHz": 6.14}, "Sr": {"Vzz_1e21_V_per_m2": 8.86, "asymmetry": 0.0, "isotope": "87Sr", "quadrupole_coupling_size_MHz": 65.4, "highest_NQR_line_MHz": 10.9}, "Pu": {"Vzz_1e21_V_per_m2": null}, "O": {"Vzz_1e21_V_per_m2": 5.26, "asymmetry": 0.26, "Vzz_axis": "towards a neighbouring Pu", "isotope": "17O", "quadrupole_coupling_size_MHz": 3.26, "highest_NQR_line_MHz": 0.964}}}, "ground_state": {"method": "r²SCAN", "program": "dft", "energy_above_hull_meV_per_atom": 162, "magnetic_order": "none"}, "notes_on_the_results": {"notes": ["In 10²¹ V/m², Vzz comes out as +14.1 (asymmetry 0.00) at Pu. That isn't given as a value, since the f shell may be partly filled, and this calculation can't be relied on for which of its orbitals are filled.", "By Löwdin's projections, O's p orbital along the axis of Vzz holds 1.46 electrons, and the two across it 1.60 each on average. These counts move charge from anions to cations, so they compare only between sites with like neighbours, and to about 0.03 electron. In our tests an imbalance of under 0.2 electron followed the gradient poorly."]}, "run_times": {"this_property": ["r²SCAN single point with electric field gradients (9 atoms, 252 k-points): 7 s on 4 vCPUs (AMD EPYC).", "r²SCAN single point (9 atoms, 252 k-points): 25 s on 4 vCPUs (Intel Xeon).", "Together these used 2.1 vCPU-minutes."]}}